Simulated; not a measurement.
{"property": "how strain changes a hop's barrier", "host": "β-Si3N4", "formula": "Si3N4", "defect": "S on a site of N paired with a vacancy of N", "symbol": "S_N–v_N", "method": "Plane-wave PAW DFT, in a supercell of 168 sites with one k-point away from Γ, Gaussian smearing of 0.01 eV and no symmetry, at 0 K and without vibrations, dispersion or spin–orbit coupling. The starts are the lowest form and the highest saddle of the lowest path for long-range travel that a search with elastic bands had found in r²SCAN, without strain and with an older build. That path keeps the vacancy within 4.3 Å of the guest. r²SCAN relaxed the atoms to 0.005 eV/Å without strain, and to 0.01 at each strain of the series. The saddle, to twice those forces, came from a minimum-mode search that tested its curvature and order once but not its ends, and was mostly followed by relaxations across that mode and our own Newton steps along it. HSE06 and PBEsol each moved the atoms again, without strain. Each method has its own lattice and elastic constants, and its cutoff's middle is 570 eV in r²SCAN, 510 eV in HSE06 and 510 eV in PBEsol. Each relaxed cell was searched for lower electronic states. A strained one starts from the unstrained structure and magnetic order, so another form may come lower under strain. Dipoles come from the stress less the perfect supercell's, averaged over the defect's own symmetry. Charged formation energies have Kumagai and Oba's correction, with r²SCAN's static permittivity and its slope in the strain. Their dipoles take the band edge's own slope, in place of the program's estimated offset. A barrier is a plain difference of energies.", "known_error": "This kind missed its check against measurements. The main methods missed five measured migration volumes, all small, by 93% of their mean size on average. Only one was in a host with a gap, germanium, where r²SCAN has the right sign but over twice the size. No saddle's anisotropy was checked. A migration volume can depend on the supercell's size, mostly in oxides and Ge. In r²SCAN a larger supercell changed 13 of 77 migration volumes by over 10% and 0.5 Å³, with a median of 19% among those. Ten of them were among the 32 in oxides, and two among the five in Ge.", "definitions": "Strain and stress are positive in tension. The conventional cell's a lies along x and its b in the plane of x and y, and tensors are listed as xx, yy, zz, yz, xz and xy. The elastic dipole is minus the formation energy's slope in the strain, with the atoms' chemical potentials fixed. The relaxation volume is that energy's slope in the pressure, where 1 Å³ is 6.24 meV/GPa. It's the crystal's change of volume at a fixed number of sites. An atom's listed neighbours are only its nearest, and may leave out bonds that are over about a tenth longer. So these volumes and the series leave out the new site that a vacancy's atom may take elsewhere, which its formation volume and enthalpy would include. A charged defect's values depend on where its electrons go, and have the Fermi level tied to the valence band's top unless they name the conduction band. Where a strain splits either edge, dipoles and slopes take its mean. The barrier is the saddle's energy over the lowest form's, which needn't lie beside it, and leaves out the defect's formation. The migration dipole is the saddle's less the mean over the lowest form's orientations, and a positive migration volume means that pressure raises the barrier. Under biaxial strain the crystal is a film on the named plane with a free face, and under uniaxial stress a bar along the named direction with free sides, both by linear elasticity. Slopes are for the printed orientation under each equivalent plane or direction. The series takes at each sign the one that lowers the energy most, as if the defect could turn, and does so for the form and the saddle separately, so it gives the easiest copy of this hop, which needn't be enough for long-range travel. The barrier's slopes hold only while a strain splits the lowest form's orientations by less than kT.", "notes": ["Another path's top lay within 0.15 eV of this saddle, and could come lower under strain.", "This charge needn't be the stable one at a given Fermi level.", "The series changes the barrier by more than the margin at which the search met another form. No such rival was strained, so at the larger strains this needn't be the barrier to travel.", "At a biaxial strain of -2% in r²SCAN, the lowest form may have changed its form, as an atom moved 0.50 Å and its energy is 21 meV higher than the stresses account for."], "host_crystal": {"space_group": "P6_3/m", "a_b_c_Å": {"r²SCAN": [7.605, 7.605, 2.906], "HSE06": [7.598, 7.598, 2.903], "PBEsol": [7.624, 7.624, 2.91]}, "volume_per_atom_Å3": {"r²SCAN": 10.4, "HSE06": 10.36, "PBEsol": 10.46}, "bulk_modulus_GPa": {"r²SCAN": 254, "HSE06": 257, "PBEsol": 241}, "elastic_constants_in_r²SCAN_GPa": {"C11": 436, "C12": 197, "C13": 113, "C33": 569, "C44": 109, "C66": 120}, "band_gap_eV": {"r²SCAN": 4.99, "HSE06": 5.78, "PBEsol": 4.18}, "gap_under_pressure_meV_per_GPa": {"r²SCAN": 14.4, "HSE06": 13.8, "PBEsol": 13.3}}, "lowest_form": {"charge": 2, "net_spin_μB": 0, "structure_in_r²SCAN": {"point_group_within_0.1_Å": "m", "in_words": "One S has 3 Si at 2.10 to 2.22 Å, and lies 0.37 Å from a site of N, which in the perfect crystal has 3 neighbours at a mean 1.74 Å. A site of N, which in the perfect crystal has 3 neighbours at a mean 1.73 Å, is empty, with 1 Si at 1.47 Å, 1 Si at 1.76 Å and 1 Si at 2.37 Å from its middle. The host's other largest moves are Si by 0.73 Å and Si by 0.64 Å.", "nearest_atoms_Å": ["S 0.65 -1.03 0.00", "Si -1.42 -0.22 0.00", "Si -2.08 2.06 0.00", "Si 1.66 -1.88 1.64", "Si 1.66 -1.88 -1.64", "Si 1.52 1.99 0.00"]}, "Bader_charges_and_volumes_in_r²SCAN": "S -1.59 e and 23.1 Å³; the perfect host's N -2.41 e and 15.9 Å³; the perfect host's Si +3.22 e and 3.1 Å³", "elastic_dipole_eV": {"r²SCAN": [22.4, 11.9, 13.3, 0.0, 0.0, -2.3], "HSE06": [21.8, 12.0, 12.8, 0.0, 0.0, -1.9], "PBEsol": [19.0, 11.2, 11.6, 0.0, 0.0, -2.0]}, "relaxation_volume_Å3": {"r²SCAN": 10.1, "HSE06": 9.8, "PBEsol": 9.3}, "relaxation_volume_with_the_Fermi_level_at_the_conduction_band_Å3": {"r²SCAN": 14.7, "HSE06": 14.2, "PBEsol": 13.5}}, "saddle": {"charge": 2, "net_spin_μB": 0, "structure_in_r²SCAN": {"point_group_within_0.1_Å": "-1", "in_words": "One S lies between the sites, with 2 Si at 2.10 Å. One Si lies between the sites, with 3 N at 1.68 to 1.71 Å and 1 N at 1.99 Å. A second has the same distances. A site of Si, which in the perfect crystal has 4 neighbours at a mean 1.73 Å, is empty, with 2 N at 1.73 to 1.74 Å and 1 N at 1.97 Å from its middle. A second has the same distances. A site of N, which in the perfect crystal has 3 neighbours at a mean 1.74 Å, is empty, with 1 Si at 1.69 Å and 1 Si at 1.94 Å from its middle. In all, the count of empty sites is 4, and that of guests and atoms off their own sites 3. The host's other largest moves are N by 0.33 Å and N by 0.33 Å.", "nearest_atoms_Å": ["Si -2.88 -0.13 -0.72", "Si 2.88 0.13 0.72", "S 0.00 0.00 0.00", "N -2.09 1.34 -0.85", "N 2.09 -1.34 0.85", "Si 0.35 -1.78 -2.09", "N -2.98 -1.06 0.71", "N 2.98 1.06 -0.71", "N 2.98 1.05 2.15", "N -2.98 -1.05 -2.15", "Si -0.45 1.86 -0.86", "Si 0.45 -1.86 0.86", "N -4.55 0.94 -0.73", "N 4.55 -0.94 0.73"]}, "Bader_charges_and_volumes_in_r²SCAN": "S -1.41 e and 20.8 Å³; Si +3.17 e and 3.4 Å³; Si +3.17 e and 3.4 Å³", "elastic_dipole_eV": {"r²SCAN": [11.0, 41.5, 5.3, -12.9, 0.6, -7.0], "HSE06": [11.0, 41.0, 3.7, -13.1, 0.5, -6.6], "PBEsol": [9.9, 39.1, 3.9, -12.4, 0.4, -6.5]}, "relaxation_volume_Å3": {"r²SCAN": 12.5, "HSE06": 11.9, "PBEsol": 12.1}, "relaxation_volume_with_the_Fermi_level_at_the_conduction_band_Å3": {"r²SCAN": 17.1, "HSE06": 16.4, "PBEsol": 16.3}}, "hop": {"largest_moves_between_its_ends": "S by (1.7, 3.0, 1.4) Å", "barrier_eV": {"r²SCAN": 5.26, "HSE06": 5.23, "PBEsol": 4.5}, "migration_dipole_eV": {"r²SCAN": [-6.1, 24.5, -7.9, -12.9, 0.6, -7.0], "HSE06": [-5.9, 24.1, -9.1, -13.1, 0.5, -6.6], "PBEsol": [-5.2, 24.1, -7.6, -12.4, 0.4, -6.5]}, "migration_volume_Å3": {"r²SCAN": 2.5, "HSE06": 2.2, "PBEsol": 2.8}, "slopes_of_the_barrier": {"meV_per_%_of_biaxial_strain": {"(0 0 1)": {"r²SCAN": -215, "HSE06": -219, "PBEsol": -221}}, "meV_per_%_of_strain_under_uniaxial_stress": {"[1 0 0]": {"r²SCAN": 155, "HSE06": 150, "PBEsol": 146}, "[1 1 0]": {"r²SCAN": -85, "HSE06": -89, "PBEsol": -87}, "[0 1 0]": {"r²SCAN": -257, "HSE06": -251, "PBEsol": -248}}}, "classical_rates_with_an_assumed_prefactor_of_1e13_per_s": {"at_400_°C": {"log10_of_hops_per_s": {"r²SCAN": -26.4, "HSE06": -26.1, "PBEsol": -20.7}, "factor_at_1_GPa_of_pressure": {"r²SCAN": 0.77, "HSE06": 0.79, "PBEsol": 0.74}, "range_of_the_methods_in_decades": 5.7}, "at_1000_°C": {"log10_of_hops_per_s": {"r²SCAN": -7.8, "HSE06": -7.7, "PBEsol": -4.8}, "factor_at_1_GPa_of_pressure": {"r²SCAN": 0.87, "HSE06": 0.88, "PBEsol": 0.85}, "range_of_the_methods_in_decades": 3.0}}}, "agreement_of_the_methods": "Each of the defect's volumes and slopes has 3 methods. Of the 9 that aren't close to zero, they agree on every sign, and their range is a median 5% of the largest size.", "series_in_r²SCAN": {"hydrostatic_pressure": {"volume_change_%": [-1.5, 0.0, 1.5], "pressure_GPa": [3.93, 0.0, -3.69], "lowest_form": {"mean_distance_from_S_to_its_3_nearest_Si_Å": [2.133, 2.142, 2.152], "mean_distance_from_an_empty_site_of_N_to_its_neighbours_Å": [1.843, 1.866, 1.888]}, "saddle": {"mean_distance_from_S_to_its_2_nearest_Si_Å": [2.089, 2.1, 2.112], "mean_distance_from_an_empty_site_of_N_to_its_neighbours_less_any_that_has_left_its_site_Å": [1.799, 1.816, 1.834]}, "barrier_eV": [5.317, 5.259, 5.2]}, "biaxial_strain_on_(0 0 1)": {"strain_%": [-2.0, -1.0, 0.0, 1.0, 2.0], "stress_GPa": [-12.22, -6.0, 0.0, 5.76, 11.26], "volume_change_per_unit_strain": 1.6, "lowest_form": {"mean_distance_from_S_to_its_3_nearest_Si_Å": [2.12, 2.131, 2.142, 2.155, 2.169], "mean_distance_from_an_empty_site_of_N_to_its_neighbours_Å": [1.67, 1.819, 1.866, 1.907, 1.945]}, "saddle": {"mean_distance_from_S_to_its_2_nearest_Si_Å": [2.069, 2.085, 2.1, 2.116, 2.132], "mean_distance_from_an_empty_site_of_N_to_its_neighbours_less_any_that_has_left_its_site_Å": [1.807, 1.81, 1.816, 1.824, 1.832]}, "barrier_eV": [5.685, 5.468, 5.259, 5.038, 4.805]}, "uniaxial_stress_along_[1 0 0]_unless_another_is_named": {"strain_%": [-1.0, 0.0, 1.0], "stress_GPa": [-3.38, 0.0, 3.43], "volume_change_per_unit_strain": 0.46, "lowest_form": {"direction": ["[1 1 0]", null, "[1 0 0]"], "mean_distance_from_S_to_its_3_nearest_Si_Å": [2.14, 2.142, 2.146], "mean_distance_from_an_empty_site_of_N_to_its_neighbours_Å": [1.847, 1.866, 1.885]}, "saddle": {"direction": ["[1 0 0]", null, "[0 1 0]"], "mean_distance_from_S_to_its_2_nearest_Si_Å": [2.107, 2.1, 2.118], "mean_distance_from_an_empty_site_of_N_to_its_neighbours_less_any_that_has_left_its_site_Å": [1.808, 1.816, 1.818]}, "barrier_eV": [5.167, 5.259, 5.083]}}, "run_times": ["r²SCAN relaxation and search for lower states of the perfect supercell, in the DFT code (168 atoms): 95 s on 8 vCPUs (AMD EPYC).", "r²SCAN relaxation and search for lower states, in the DFT code (167 atoms): 280 s on 8 vCPUs (Intel Xeon).", "r²SCAN relaxations and searches for lower states under strain of the perfect supercell, in the DFT code, 5 runs (168 atoms): 158 to 314 s each on 8 vCPUs (AMD EPYC).", "r²SCAN relaxations and searches for lower states under strain, in the DFT code (167 atoms): 855 s on 8 vCPUs (AMD EPYC).", "r²SCAN saddle search and search for lower states, in the DFT code (167 atoms): 1,645 s on 8 vCPUs (Intel Xeon).", "r²SCAN saddle searches and searches for lower states under strain, in the DFT code (167 atoms): 1,351 s on 8 vCPUs (AMD EPYC).", "HSE06 relaxation and search for lower states of the perfect supercell, in the DFT code (168 atoms): 25 s on one H200.", "HSE06 relaxation and search for lower states, in the DFT code (167 atoms): 794 s on 8 vCPUs (AMD EPYC).", "HSE06 saddle search and search for lower states, in the DFT code (167 atoms): 875 s on 8 vCPUs (AMD EPYC).", "PBEsol relaxation and search for lower states of the perfect supercell, in the DFT code (168 atoms): 61 s on 8 vCPUs (AMD EPYC).", "PBEsol relaxation and search for lower states, in the DFT code (167 atoms): 77 s on 8 vCPUs (AMD EPYC).", "PBEsol saddle search and search for lower states, in the DFT code (167 atoms): 84 s on 8 vCPUs (AMD EPYC)."]}